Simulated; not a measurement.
{"formula": "Ag5CuF8", "space_group": "I-4", "property": "electronic permittivity and Born charges", "method": {"name": "HSE06 perturbation theory, with the ions held, on the structure from r²SCAN, in its magnetic order", "program": "dft", "known_error": "In our tests of HSE06 on 15 magnetic insulators, beside four in which it gave no value or didn't finish, the electronic permittivity was typically 6% from the measured one, and no crystal's mean error was much over 10%, except in two compounds of Eu, whose values were 20 and 51% too high, but no tested crystal had a moment on a 4d or 5d metal."}, "notes": ["The indices and the reflectance, at normal incidence, hold well below the gap and above the vibrations, and the polarisability is by Clausius and Mossotti's relation. A single permittivity is a mean over directions, and the single index and the reflectance follow from the mean electronic permittivity. The principal indices are listed lowest first, and the birefringence is their spread.", "Tensors have x along a and y in the plane of a and b, and a Born tensor is that of the atom at its site's listed position, with a row for each direction of the field. An element's sites are numbered in the structure's order.", "The structure's stability wasn't tested in HSE06.", "The remaining notes are on the crystal's structure and ground state.", "r²SCAN can choose the wrong magnetic order, or give one to a crystal that really has none."], "caution": "Some of these results are doubtful; see the notes after them.", "values": {"electronic_permittivity": 4.02, "refractive_index": 2.01, "principal_refractive_indices": [1.783, 2.107, 2.107], "birefringence": 0.324, "reflectance_below_the_gap": 0.112, "electronic_polarisability_Å3_per_formula_unit": 21.9, "electronic_permittivity_tensor": [[4.44, 0, 0], [0, 4.44, 0], [0, 0, 3.18]], "born_charges_e": [{"site": "Ag1", "mean": 2.65, "tensor": [[2.98, 0.13, 0], [-0.13, 2.98, 0], [0, 0, 1.99]]}, {"site": "Ag2", "mean": 1.35, "tensor": [[1.38, 0.13, -0.05], [0.02, 1.32, -0.31], [-0.01, -0.21, 1.34]]}, {"site": "Cu", "mean": 2.16, "tensor": [[2.44, 0.11, 0], [-0.11, 2.44, 0], [0, 0, 1.59]]}, {"site": "F1", "mean": -1.23, "tensor": [[-1.11, 0.07, 0.17], [-0.09, -1.47, 0.11], [0.08, 0.23, -1.12]]}, {"site": "F2", "mean": -1.32, "tensor": [[-1.04, -0.27, -0.11], [0.13, -1.79, 0.25], [-0.04, 0.17, -1.12]]}]}, "structure": {"cell": {"a": 6.758, "c": 8.011}, "sites": [["Ag", "2a", 0, 0, 0], ["Ag", "8g", 0.0813, 0.2405, 0.6203], ["Cu", "2c", 0, 0.5, 0.25], ["F", "8g", 0.0495, 0.2252, 0.283], ["F", "8g", 0.0668, 0.3061, 0.9489]], "relaxed_in": "r²SCAN", "starting_structure": "a calculated one from the Alexandria database"}, "ground_state": {"method": "r²SCAN", "program": "dft", "energy_above_hull_meV_per_atom": 23, "magnetic_order": "ferromagnetic", "kind_of_order_is_decided_in_this_method": false}, "notes_on_the_results": {"notes": ["Where the gap without exact exchange is narrow or closed, as it is here, HSE06's electronic permittivity can be far off.", "The remaining notes are on the crystal's structure and ground state.", "The magnetic order is undecided, since the lowest states are too close to rank with confidence.", "The gap depends on the order: in r²SCAN and on the same k-points, another state, with opposed spins and no net moment, has a gap that is 0.12 eV wider.", "Without a U, the gap in r²SCAN of a compound with moments on an open d shell can be several times too narrow."]}, "run_times": {"this_property": ["HSE06 single point (14 atoms, 4×4×4 k-mesh, spin-polarised): 1.8 min on 16 vCPUs (Intel Xeon).", "HSE06 DFPT permittivity and Born charges with their ground state (14 atoms, 4×4×4 k-mesh, further k-points of its own for the field's response, spin-polarised): 8.1 min on 32 vCPUs (Intel Xeon).", "Together these used 4.8 vCPU-hours."]}}